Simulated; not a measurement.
{"formula": "Ca3AlP3", "space_group": "Cmce", "property": "electric field gradients and quadrupole couplings", "method": {"name": "r²SCAN", "program": "dft", "known_error": "In our tests on 74 crystals, 83 quadrupole couplings of various elements lay typically 10% from the measured ones, and within 25% four times in five, though small ones can be far off."}, "notes": ["The gradients are for atoms at rest. Vzz is the tensor's principal value of largest size. A coupling is the size of eQVzz/h, for the isotope's tabulated quadrupole moment Q (Stone, IAEA, INDC(NDS)-0833, 2021). A site's number counts its element's sites in the structure's order.", "The remaining notes are on the crystal's structure and ground state.", "The gap in r²SCAN is typically 20 to 30% too narrow, by our tests."], "caution": "The crystal's structure or ground state is in some doubt; see the notes after the results.", "values": {"sites": {"Ca1": {"Vzz_1e21_V_per_m2": 1.77, "asymmetry": 0.52, "isotope": "43Ca", "quadrupole_coupling_size_MHz": 1.74, "highest_NQR_line_MHz": 0.363}, "Ca2": {"Vzz_1e21_V_per_m2": -1.28, "asymmetry": 0.53, "isotope": "43Ca", "quadrupole_coupling_size_MHz": 1.26, "highest_NQR_line_MHz": 0.263}, "Al": {"Vzz_1e21_V_per_m2": -0.89, "asymmetry": 0.71, "Vzz_axis": "at 34° to its shortest bond (to P)", "isotope": "27Al", "quadrupole_coupling_size_MHz": 3.15, "highest_NQR_line_MHz": 0.873}, "P1": {"Vzz_1e21_V_per_m2": -2.52, "asymmetry": 0.72}, "P2": {"Vzz_1e21_V_per_m2": 2.56, "asymmetry": 0.74}}}, "structure": {"cell": {"a": 17.89, "b": 6.213, "c": 11.785}, "sites": [["Ca", "8f", 0, 0.1696, 0.1515], ["Ca", "16g", 0.1785, 0.1831, 0.8678], ["Al", "8d", 0.4142, 0, 0], ["P", "8f", 0, 0.2159, 0.3953], ["P", "16g", 0.1596, 0.2135, 0.6213]], "relaxed_in": "r²SCAN", "starting_structure": "a guess, made by putting other elements into another crystal's structure, and relaxing or resizing it with learned potentials"}, "ground_state": {"method": "r²SCAN", "program": "dft", "energy_above_hull_meV_per_atom": 23, "magnetic_order": "none"}, "notes_on_the_results": {"notes": ["By Löwdin's projections, Al's p orbital along the axis of Vzz holds 0.69 electrons, and the two across it 0.65 each on average. These counts move charge from anions to cations, so they compare only between sites with like neighbours, and to about 0.03 electron. In our tests an imbalance of under 0.2 electron followed the gradient poorly.", "The remaining notes are on the crystal's structure and ground state.", "The crystal lies 23 meV per atom above another structure of this formula, one built by analogy with a form of Ca₃InP₃, in space group Pnma."]}, "run_times": {"this_property": ["r²SCAN single point with electric field gradients (28 atoms, 72 k-points): 9 s on 16 vCPUs (AMD EPYC).", "r²SCAN single point (28 atoms, 72 k-points): 17 s on 16 vCPUs (AMD EPYC).", "Together these used 6.9 vCPU-minutes."]}}